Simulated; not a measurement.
{"formula": "Cu3B2P2O9(HPO4)(OH)2", "space_group": "Cc", "property": "magnetic ground state among collinear orders", "method": {"name": "r²SCAN", "program": "dft", "known_error": "On insulators without a U in our tests, it told rightly whether a magnet has a net moment or is an antiferromagnet in 124 of 135, missed measured ordered moments by 0.4 μB on average, and gave an order to 9 of 22 that really have none. Its competing phases and elements may have used any of our builds. Put on one zero, their energies agreed within 0.13 meV per atom in nine of ten, but about one magnetic run in fifty ended in another state."}, "notes": ["The moments are spins alone, and a site's is that within a sphere whose radius is about 0.4 of its atom's shortest bond.", "A label such as Cu1 counts that element's sites, in the structure's order."], "caution": "Some of these results are doubtful; see the notes after them.", "structure": {"cell": {"a": 6.19, "b": 13.598, "c": 11.997, "beta": 97.76}, "sites": [["Cu", "4a", 0, 0.0408, 0], ["Cu", "4a", 0.1631, 0.4335, 0.7981], ["Cu", "4a", 0.3291, 0.0763, 0.6811], ["H", "4a", 0.0687, 0.2903, 0.4052], ["H", "4a", 0.2289, 0.2551, 0.6317], ["H", "4a", 0.2716, 0.2837, 0.9115], ["B", "4a", 0.0354, 0.2343, 0.1006], ["B", "4a", 0.4623, 0.2567, 0.3828], ["P", "4a", 0.0157, 0.4101, 0.5182], ["P", "4a", 0.159, 0.112, 0.2928], ["P", "4a", 0.3399, 0.3747, 0.1879], ["O", "4a", 0.0114, 0.0704, 0.6312], ["O", "4a", 0.0658, 0.146, 0.1741], ["O", "4a", 0.093, 0.3578, 0.6274], ["O", "4a", 0.1358, 0.3138, 0.8783], ["O", "4a", 0.1528, 0.4413, 0.2162], ["O", "4a", 0.1929, 0.4739, 0.4754], ["O", "4a", 0.235, 0.2932, 0.1102], ["O", "4a", 0.25, 0.2028, 0.3634], ["O", "4a", 0.312, 0.0267, 0.0231], ["O", "4a", 0.3421, 0.038, 0.2829], ["O", "4a", 0.3538, 0.2083, 0.6315], ["O", "4a", 0.4448, 0.1701, 0.9219], ["O", "4a", 0.4677, 0.3333, 0.2962], ["O", "4a", 0.4789, 0.4342, 0.8497], ["O", "4a", 0.4865, 0.3083, 0.4888]], "relaxed_in": "r²SCAN", "starting_structure": "a calculated one from the Materials Cloud three-dimensional crystals database, as copied in the data set Massive Atomic Diversity"}, "values": {"magnetic_order": "ferrimagnetic", "kind_of_order_is_decided_in_this_method": false, "net_moment_μB_per_formula_unit": 1.0, "magnetisation_T": 0.047, "site_moments_μB": {"Cu1": 0.71, "Cu2": 0.75, "Cu3": -0.73, "O1": -0.04, "O6": 0.07, "O9": 0.05, "O14": 0.06, "O15": 0.05}, "list_of_orders": [{"order": "spins opposed in all of the Cu2–Cu3 pairs at 3.02 Å, all of the Cu1–Cu3 pairs at 3.20 Å, none of the Cu2–Cu3 pairs at 5.20 Å and all at 5.29 Å", "energy_meV_per_magnetic_atom": -3.1}, {"order": "spins opposed in all of the Cu2–Cu3 pairs at 3.02 Å, none of the Cu1–Cu3 pairs at 3.20 Å, none of the Cu2–Cu3 pairs at 5.20 Å and none at 5.29 Å", "energy_meV_per_magnetic_atom": -3.0}, {"order": "spins opposed in all of the Cu2–Cu3 pairs at 3.02 Å, none of the Cu1–Cu3 pairs at 3.20 Å, all of the Cu2–Cu3 pairs at 5.20 Å and none at 5.29 Å", "energy_meV_per_magnetic_atom": -2.7}, {"order": "the ground state's order (spins opposed in all of the Cu2–Cu3 pairs at 3.02 Å, all of the Cu1–Cu3 pairs at 3.20 Å, all of the Cu2–Cu3 pairs at 5.20 Å and all at 5.29 Å)", "energy_meV_per_magnetic_atom": -2.6}, {"order": "parallel spins", "energy_meV_per_magnetic_atom": 0}]}, "ground_state": {"method": "r²SCAN", "program": "dft", "energy_above_hull_meV_per_atom": 10}, "notes_on_the_results": {"notes": ["By their coarse meshes of k-points, the list's energies can be several meV off.", "The magnetic order is undecided, since the lowest states are too close to rank with confidence. One of them has opposed spins and no net moment, and the values are for another. Spins are opposed in all of the Cu2–Cu3 pairs at 3.04 Å and in all of the Cu1–Cu3 pairs at 3.20 Å.", "No state is clearly lower than this one, of those found from 30 collinear starts. The list's distances and energies, per Cu, are from rougher runs with fewer k-points, on the structure relaxed from parallel spins. With the two compared states relaxed and with the full k-points, this state lies 3.0 meV per Cu below parallel spins. The list leaves out further states, from −2.4 up.", "Without a U, the gap in r²SCAN of a compound with moments on an open d shell can be several times too narrow."]}}